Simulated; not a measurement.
{"material": "amorphous HfO₂ on monolayer WSe₂", "family": "amorphous insulators on monolayer channels", "design": {"channel": "WSe2", "host": "Hf", "guest": "Hf", "share": 0.4, "nitrogen": 0}, "what": "one periodic stack of amorphous HfO₂ and monolayer WSe₂, with two interfaces", "formula": "Hf39W12H8O82Se24", "method": "A stack is periodic, with one perfect trigonal prismatic sheet of 12 formula units between the two faces of a film of the insulator. The film was melted and quenched alone by the learned potential PET-MAD, with every mass set to 25 u, and four hydrogens on each face, which extra anions balance (two H₂O in an oxide). Restraints kept it within 21 Å, the anions apart, and each hydrogen on an anion near its face. That potential, with D3's dispersion, laid the sheet on the film and set the stack's height. Then r²SCAN+rVV10 relaxed its atoms for up to about eight steps at Γ, and r²SCAN at one other k-point lined up the sheet and the film's middle by the potentials at their atoms. The insulator's edges are medians over 6 cells of the glass alone, which PET-MAD quenched and r²SCAN relaxed. They are from PBE0 with 1/ε∞ of exact exchange, in one snapshot of PET-MAD's zero-point and 300 K vibrations. The sheet is cut from the 2H crystal, as r²SCAN+rVV10 relaxes that. Its edges are the free sheet's in HSE06, each moved as spin–orbit coupling moves r²SCAN's. The code is our DFT code, but for the crystal, the spin–orbit shifts and the glass's ε∞, which are VASP's.", "check_against_measurements": {"summary": "This method failed its check, against 20 barriers for holes by photoemission on MoS₂ and WS₂ of one or more layers. A change of insulator was 1.31 eV off (root mean square), where 0.5 was allowed and predicting no change gives 1.28. The values were 1.0 eV off, and the worst, one each of TiO₂ and ZnO, 2.5 eV. Three changes of channel on silica were 0.95 eV off, against 0.57. Six conduction edges by internal photoemission were from 0.4 eV too low to 1.4 eV too high. These figures are from before hydrogen was tethered to the anions in the melt. The channel's gap, which the barrier for electrons subtracts, is unchecked, as are the density, the permittivity and the bonds.", "properties": {}}, "caveats": ["The barriers rest on the dipoles of the film's faces, which the potential and the assumed amount of hydrogen set, and the standard errors leave that out. The potential feels no long-range field, and nothing keeps a film unpolarised. So a stack's barriers are for the film's middle, between faces whose own can differ by 2 eV. An insulator that is grown on a sheet may meet it quite differently, and its screening of the sheet's gap isn't included.", "A stack has a gap if r²SCAN gives it over 0.3 eV at its one k-point. The others are averaged in, and the mean is unsound if they are the majority.", "By our own rule, a cell is partly crystallised if its cations' strongest Bragg peak is over half a perfect crystal's. Glassy ones have 0.15 to 0.4 of it, and some lie between.", "The hybrid's gaps of these glasses can miss those of real films by about 2 eV either way. Silica's is 9.9 eV against a measured 8.9 (Afanas'ev and Stesmans, 2000).", "The quick quench leaves defects in some films, such as molecules of water, or silicon with under four anions."], "this_stack": {"electron_barrier_ev": 1.763, "hole_barrier_ev": 2.703, "r2scan_gap_at_one_k_point_ev": 2.295}, "mean_of_all_stacks": {"electron_barrier_ev": 1.555, "hole_barrier_ev": 2.914, "percent_with_a_gap": 100.0}, "partly_crystallised": false, "strongest_bragg_peak_of_the_cations": 0.295, "closest_pair_across_without_hydrogen": {"atoms": "Se–O", "angstrom": 3.04}, "hydrogens_on_no_anion": 0, "quench_ps": 14.4, "structure_from_learned_potential": {"lattice_angstrom": [[11.424, 0.0, 0.0], [-5.712, 9.894, 0.0], [0.0, 0.0, 25.462]], "sites_fractional": [["W", 0.1685, 0.6615, 0.0554], ["Se", 0.837, 0.3258, 0.993], ["Se", 0.8354, 0.328, 0.1221], ["W", 0.3356, 0.9964, 0.0547], ["Se", 0.0014, 0.6608, 0.9904], ["Se", 0.003, 0.6627, 0.1211], ["W", 0.1688, 0.1616, 0.0562], ["Se", 0.8349, 0.8284, 0.9908], ["Se", 0.8362, 0.8284, 0.1216], ["W", 0.3356, 0.4947, 0.0566], ["Se", 0.0024, 0.1619, 0.9912], ["Se", 0.0026, 0.1606, 0.1222], ["W", 0.5022, 0.8281, 0.0556], ["Se", 0.169, 0.4938, 0.991], ["Se", 0.1701, 0.4974, 0.1219], ["W", 0.5016, 0.3276, 0.0564], ["Se", 0.168, 0.9957, 0.9899], ["Se", 0.1693, 0.9947, 0.1209], ["W", 0.6689, 0.662, 0.0566], ["Se", 0.3357, 0.3285, 0.9909], ["Se", 0.3353, 0.3278, 0.1218], ["W", 0.8357, 0.995, 0.0565], ["Se", 0.5024, 0.6605, 0.9912], ["Se", 0.5021, 0.6624, 0.1216], ["W", 0.668, 0.1605, 0.0568], ["Se", 0.336, 0.828, 0.9898], ["Se", 0.3343, 0.8299, 0.1192], ["W", 0.836, 0.4949, 0.0567], ["Se", 0.5043, 0.1633, 0.9903], ["Se", 0.5006, 0.1604, 0.1213], ["W", 0.0021, 0.8286, 0.0557], ["Se", 0.6685, 0.495, 0.9917], ["Se", 0.6688, 0.4948, 0.1217], ["W", 0.0039, 0.328, 0.0574], ["Se", 0.6693, 0.995, 0.9908], ["Se", 0.6676, 0.9936, 0.1217], ["O", 0.1986, 0.7605, 0.3435], ["Hf", 0.3421, 0.7389, 0.2994], ["O", 0.3646, 0.8921, 0.7644], ["O", 0.1109, 0.5838, 0.5663], ["O", 0.991, 0.7049, 0.4048], ["Hf", 0.5272, 0.092, 0.7716], ["Hf", 0.6942, 0.8981, 0.7249], ["Hf", 0.3822, 0.7975, 0.8324], ["O", 0.4049, 0.5418, 0.6322], ["Hf", 0.2238, 0.9791, 0.74], ["O", 0.3792, 0.2534, 0.4781], ["O", 0.1384, 0.8037, 0.4913], ["Hf", 0.2106, 0.4938, 0.6018], ["O", 0.6474, 0.0102, 0.7656], ["O", 0.5539, 0.0418, 0.6298], ["O", 0.2038, 0.8657, 0.5852], ["Hf", 0.2188, 0.8279, 0.418], ["O", 0.1806, 0.5322, 0.6776], ["O", 0.8675, 0.6661, 0.8293], ["O", 0.321, 0.4223, 0.8065], ["O", 0.2325, 0.8404, 0.6824], ["O", 0.034, 0.3462, 0.5692], ["Hf", 0.0764, 0.4281, 0.4421], ["O", 0.6752, 0.7473, 0.7748], ["O", 0.8551, 0.7427, 0.5222], ["Hf", 0.3726, 0.4975, 0.3627], ["O", 0.6981, 0.5296, 0.7516], ["O", 0.407, 0.6985, 0.3681], ["Hf", 0.7508, 0.176, 0.655], ["O", 0.12, 0.5869, 0.2768], ["O", 0.4753, 0.8312, 0.5244], ["Hf", 0.0095, 0.0471, 0.6667], ["O", 0.3872, 0.7617, 0.2234], ["Hf", 0.045, 0.6608, 0.8162], ["O", 0.0585, 0.3283, 0.7531], ["Hf", 0.855, 0.7298, 0.7552], ["O", 0.9031, 0.5983, 0.5965], ["O", 0.2476, 0.3284, 0.5669], ["O", 0.3377, 0.0741, 0.8066], ["O", 0.5933, 0.5879, 0.3444], ["O", 0.9036, 0.4727, 0.7881], ["O", 0.7637, 0.9921, 0.5046], ["Hf", 0.211, 0.1738, 0.4178], ["O", 0.9442, 0.431, 0.3856], ["O", 0.1844, 0.9841, 0.4192], ["O", 0.155, 0.994, 0.6626], ["Hf", 0.7177, 0.463, 0.8302], ["O", 0.9238, 0.4372, 0.4858], ["O", 0.5923, 0.2069, 0.3803], ["Hf", 0.5093, 0.7413, 0.5999], ["O", 0.4841, 0.931, 0.311], ["O", 0.7059, 0.3971, 0.546], ["O", 0.4405, 0.041, 0.5457], ["O", 0.3975, 0.6837, 0.7725], ["O", 0.6819, 0.927, 0.5958], ["Hf", 0.3866, 0.359, 0.6294], ["O", 0.3274, 0.3059, 0.3668], ["O", 0.9669, 0.0816, 0.5922], ["O", 0.7172, 0.4733, 0.4254], ["O", 0.3295, 0.7307, 0.6154], ["O", 0.9401, 0.6775, 0.6992], ["O", 0.3471, 0.582, 0.5381], ["O", 0.6727, 0.2356, 0.7127], ["O", 0.1773, 0.2642, 0.6621], ["Hf", 0.8257, 0.894, 0.5582], ["Hf", 0.3162, 0.7249, 0.705], ["Hf", 0.574, 0.0274, 0.3755], ["O", 0.8341, 0.8183, 0.4176], ["O", 0.7779, 0.1472, 0.3925], ["O", 0.6123, 0.4535, 0.6449], ["O", 0.9166, 0.8542, 0.6224], ["Hf", 0.3654, 0.016, 0.6265], ["Hf", 0.7142, 0.5611, 0.5789], ["O", 0.5857, 0.5133, 0.8545], ["Hf", 0.4586, 0.7516, 0.4439], ["O", 0.4841, 0.7201, 0.8683], ["O", 0.8358, 0.0754, 0.6843], ["O", 0.0064, 0.0147, 0.4973], ["Hf", 0.2128, 0.2991, 0.7401], ["O", 0.5088, 0.4305, 0.5533], ["O", 0.1448, 0.6367, 0.7562], ["Hf", 0.0035, 0.4518, 0.725], ["O", 0.5815, 0.2856, 0.7945], ["Hf", 0.5092, 0.2403, 0.5271], ["O", 0.417, 0.1086, 0.7059], ["Hf", 0.0569, 0.2072, 0.5312], ["Hf", 0.9874, 0.8417, 0.4659], ["Hf", 0.0383, 0.7764, 0.6353], ["O", 0.4073, 0.3523, 0.7119], ["Hf", 0.5113, 0.6121, 0.8165], ["Hf", 0.0064, 0.5934, 0.3404], ["Hf", 0.2558, 0.7549, 0.538], ["O", 0.4066, 0.2007, 0.6018], ["O", 0.2014, 0.7155, 0.8633], ["O", 0.651, 0.6988, 0.573], ["Hf", 0.5881, 0.358, 0.715], ["O", 0.7709, 0.2137, 0.577], ["O", 0.0255, 0.1034, 0.3944], ["O", 0.2374, 0.6599, 0.4576], ["O", 0.1868, 0.4541, 0.3798], ["O", 0.6338, 0.897, 0.4144], ["O", 0.4597, 0.5689, 0.4402], ["O", 0.9535, 0.2289, 0.4694], ["O", 0.0686, 0.8295, 0.7799], ["O", 0.6379, 0.1849, 0.4859], ["O", 0.509, 0.0016, 0.852], ["O", 0.1967, 0.3257, 0.4672], ["O", 0.8095, 0.4296, 0.8893], ["O", 0.847, 0.5989, 0.3187], ["Hf", 0.9019, 0.4256, 0.5636], ["Hf", 0.846, 0.0378, 0.4295], ["Hf", 0.3807, 0.4391, 0.5025], ["O", 0.8999, 0.3765, 0.6563], ["O", 0.528, 0.7928, 0.6807], ["Hf", 0.6247, 0.0382, 0.5435], ["O", 0.138, 0.1064, 0.7473], ["O", 0.4175, 0.916, 0.4264], ["O", 0.3648, 0.5599, 0.2864], ["O", 0.8817, 0.9018, 0.721], ["Hf", 0.7507, 0.3155, 0.4263], ["Hf", 0.7708, 0.6328, 0.3837], ["H", 0.6066, 0.5967, 0.3069], ["H", 0.3516, 0.5233, 0.2516], ["H", 0.4567, 0.8494, 0.2123], ["H", 0.0988, 0.5207, 0.2498], ["H", 0.799, 0.4501, 0.925], ["H", 0.5931, 0.0215, 0.8683], ["H", 0.3539, 0.158, 0.8216], ["H", 0.2541, 0.4323, 0.8262]]}, "structure_after_r2scan": {"lattice_angstrom": [[11.424, 0.0, 0.0], [-5.712, 9.894, 0.0], [0.0, 0.0, 25.462]], "sites_fractional": [["W", 0.2186, 0.6757, 0.0453], ["Se", 0.8858, 0.3414, 0.981], ["Se", 0.8852, 0.3417, 0.1115], ["W", 0.3853, 0.0103, 0.0443], ["Se", 0.0515, 0.6764, 0.981], ["Se", 0.053, 0.6764, 0.1116], ["W", 0.2185, 0.1757, 0.0454], ["Se", 0.8849, 0.8421, 0.9801], ["Se", 0.8859, 0.8438, 0.1115], ["W", 0.3856, 0.5099, 0.0456], ["Se", 0.0524, 0.1765, 0.9799], ["Se", 0.0523, 0.1755, 0.1112], ["W", 0.5525, 0.8423, 0.0447], ["Se", 0.2189, 0.5092, 0.9797], ["Se", 0.2194, 0.5105, 0.1115], ["W", 0.5516, 0.3424, 0.0458], ["Se", 0.2174, 0.009, 0.9793], ["Se", 0.2199, 0.0097, 0.1109], ["W", 0.7187, 0.6765, 0.0463], ["Se", 0.3853, 0.3429, 0.9799], ["Se", 0.3849, 0.3425, 0.1111], ["W", 0.8855, 0.0096, 0.0454], ["Se", 0.5535, 0.6752, 0.9802], ["Se", 0.5516, 0.6769, 0.1114], ["W", 0.7179, 0.1753, 0.0456], ["Se", 0.385, 0.842, 0.9791], ["Se", 0.3863, 0.8444, 0.1093], ["W", 0.8851, 0.509, 0.0464], ["Se", 0.5529, 0.1775, 0.9794], ["Se", 0.5509, 0.175, 0.1109], ["W", 0.0521, 0.8432, 0.0459], ["Se", 0.7178, 0.5099, 0.981], ["Se", 0.718, 0.5089, 0.1117], ["W", 0.0532, 0.3429, 0.0459], ["Se", 0.7188, 0.0095, 0.9793], ["Se", 0.7181, 0.0085, 0.1108], ["O", 0.1834, 0.7482, 0.3484], ["Hf", 0.3237, 0.7302, 0.303], ["O", 0.3507, 0.8918, 0.7681], ["O", 0.0991, 0.5776, 0.5793], ["O", 0.9763, 0.6928, 0.4082], ["Hf", 0.5141, 0.0938, 0.773], ["Hf", 0.6805, 0.8957, 0.7265], ["Hf", 0.3686, 0.7973, 0.836], ["O", 0.3861, 0.5312, 0.6363], ["Hf", 0.2068, 0.9787, 0.7426], ["O", 0.3628, 0.2458, 0.4823], ["O", 0.1184, 0.7878, 0.4959], ["Hf", 0.1835, 0.4636, 0.6098], ["O", 0.6332, 0.0135, 0.7625], ["O", 0.5474, 0.044, 0.6334], ["O", 0.1839, 0.8608, 0.5873], ["Hf", 0.2011, 0.8153, 0.4232], ["O", 0.1748, 0.5419, 0.681], ["O", 0.8519, 0.6745, 0.8318], ["O", 0.316, 0.4227, 0.807], ["O", 0.2112, 0.8357, 0.6869], ["O", 0.0201, 0.3397, 0.5655], ["Hf", 0.0618, 0.4211, 0.4467], ["O", 0.6668, 0.7556, 0.7799], ["O", 0.8361, 0.7317, 0.5255], ["Hf", 0.357, 0.492, 0.3676], ["O", 0.6747, 0.5324, 0.759], ["O", 0.3931, 0.6917, 0.3723], ["Hf", 0.7396, 0.1767, 0.6586], ["O", 0.101, 0.5641, 0.2824], ["O", 0.4605, 0.8192, 0.5268], ["Hf", 0.992, 0.0434, 0.669], ["O", 0.3198, 0.7422, 0.2251], ["Hf", 0.0259, 0.6548, 0.8224], ["O", 0.0447, 0.3336, 0.7566], ["Hf", 0.8438, 0.7307, 0.7574], ["O", 0.8874, 0.5936, 0.5991], ["O", 0.23, 0.3101, 0.5697], ["O", 0.3246, 0.0794, 0.8077], ["O", 0.5786, 0.5821, 0.3499], ["O", 0.8791, 0.4788, 0.7825], ["O", 0.7482, 0.9862, 0.5077], ["Hf", 0.1992, 0.166, 0.4212], ["O", 0.9269, 0.4179, 0.3903], ["O", 0.1684, 0.9729, 0.4247], ["O", 0.1386, 0.9919, 0.6651], ["Hf", 0.7113, 0.4708, 0.8337], ["O", 0.913, 0.4342, 0.4902], ["O", 0.5752, 0.1948, 0.3837], ["Hf", 0.4888, 0.7295, 0.6041], ["O", 0.4722, 0.9191, 0.3121], ["O", 0.6899, 0.3889, 0.5504], ["O", 0.4261, 0.0305, 0.5491], ["O", 0.3883, 0.6857, 0.7764], ["O", 0.6642, 0.9161, 0.5997], ["Hf", 0.3756, 0.3509, 0.632], ["O", 0.3105, 0.2994, 0.3699], ["O", 0.9506, 0.0764, 0.5946], ["O", 0.7018, 0.4621, 0.4284], ["O", 0.3368, 0.769, 0.62], ["O", 0.9204, 0.67, 0.701], ["O", 0.3191, 0.5675, 0.5473], ["O", 0.6611, 0.2435, 0.7134], ["O", 0.1608, 0.281, 0.6633], ["Hf", 0.8063, 0.8845, 0.5612], ["Hf", 0.3061, 0.7295, 0.71], ["Hf", 0.5584, 0.0159, 0.3773], ["O", 0.8202, 0.806, 0.4201], ["O", 0.7618, 0.1368, 0.3943], ["O", 0.5989, 0.4523, 0.6488], ["O", 0.8996, 0.8493, 0.6248], ["Hf", 0.3517, 0.0021, 0.6297], ["Hf", 0.7006, 0.5565, 0.5805], ["O", 0.5786, 0.5174, 0.8603], ["Hf", 0.4459, 0.7472, 0.4475], ["O", 0.4702, 0.7182, 0.8718], ["O", 0.8243, 0.0745, 0.6865], ["O", 0.9844, 0.001, 0.5006], ["Hf", 0.1968, 0.3024, 0.7418], ["O", 0.493, 0.4224, 0.5567], ["O", 0.1339, 0.6351, 0.7628], ["Hf", 0.9935, 0.4594, 0.7271], ["O", 0.5771, 0.2887, 0.7993], ["Hf", 0.4931, 0.2312, 0.5312], ["O", 0.4022, 0.0988, 0.7079], ["Hf", 0.039, 0.1945, 0.5323], ["Hf", 0.971, 0.8306, 0.4695], ["Hf", 0.0229, 0.7732, 0.6379], ["O", 0.388, 0.3382, 0.7135], ["Hf", 0.504, 0.6156, 0.8202], ["Hf", 0.9922, 0.5793, 0.3441], ["Hf", 0.2381, 0.742, 0.5445], ["O", 0.3931, 0.1908, 0.6052], ["O", 0.1897, 0.7225, 0.8669], ["O", 0.6311, 0.6895, 0.5745], ["Hf", 0.5763, 0.3625, 0.7196], ["O", 0.7594, 0.2082, 0.5803], ["O", 0.0129, 0.0942, 0.3985], ["O", 0.2228, 0.6502, 0.4629], ["O", 0.1717, 0.4515, 0.3835], ["O", 0.6206, 0.8885, 0.4167], ["O", 0.4382, 0.5601, 0.4462], ["O", 0.9362, 0.2195, 0.4706], ["O", 0.0542, 0.8262, 0.7817], ["O", 0.6232, 0.1776, 0.49], ["O", 0.5026, 0.0028, 0.8523], ["O", 0.1805, 0.3157, 0.47], ["O", 0.881, 0.4931, 0.8783], ["O", 0.8341, 0.5848, 0.3217], ["Hf", 0.8881, 0.4206, 0.5677], ["Hf", 0.8312, 0.0293, 0.4321], ["Hf", 0.3606, 0.43, 0.5079], ["O", 0.8994, 0.375, 0.6565], ["O", 0.5141, 0.7796, 0.6849], ["Hf", 0.6098, 0.0303, 0.5482], ["O", 0.1193, 0.1093, 0.7466], ["O", 0.4018, 0.9067, 0.4284], ["O", 0.3601, 0.5595, 0.2901], ["O", 0.8669, 0.8981, 0.7219], ["Hf", 0.7343, 0.3028, 0.4292], ["Hf", 0.7582, 0.6211, 0.3859], ["H", 0.5856, 0.6046, 0.3131], ["H", 0.3142, 0.5066, 0.2597], ["H", 0.3925, 0.8175, 0.2073], ["H", 0.0824, 0.5352, 0.2465], ["H", 0.8958, 0.5213, 0.9147], ["H", 0.5872, 0.0221, 0.8681], ["H", 0.3412, 0.1627, 0.8236], ["H", 0.2522, 0.4244, 0.8317]]}, "definitions": "The barrier for holes is the channel's valence edge less the insulator's, and that for electrons is the insulator's conduction edge less the channel's. By our own rule, the glass's valence edge passes over one filled level for every 20 anions, which in oxides usually puts it 0.2 to 0.7 eV under the highest, and with nitrogen can put it further. Its conduction edge passes over up to as many empty levels that are spread over fewer than ten atoms.", "run_times": ["r²SCAN and HSE06 on the channel in our DFT code, 2 runs (3 to 12 atoms): 24 to 45 s each on 16 vCPUs (AMD EPYC, Intel Xeon).", "melt, quench and vibrations of the glass with PET-MAD, 6 runs (99 atoms): 858 to 1,550 s each on 4 vCPUs (AMD EPYC, Intel Xeon).", "r²SCAN relaxation of the glass in our DFT code, 6 runs (99 atoms): 121 to 575 s each on 16 vCPUs (AMD EPYC, Intel Xeon).", "levels of the glass in our DFT code, once with HSE06 and twice with dielectric-dependent PBE0, 6 runs (99 atoms): 457 to 883 s each on 16 vCPUs (AMD EPYC, Intel Xeon).", "melt and quench of the film with PET-MAD, 16 runs (129 atoms): 1,407 to 2,046 s each on 4 vCPUs (AMD EPYC, Intel Xeon).", "relaxation of the sheet on the film with PET-MAD and D3, 16 runs (165 atoms): 352 to 694 s each on 4 vCPUs (AMD EPYC, Intel Xeon).", "r²SCAN+rVV10 relaxation of the stack in our DFT code, 16 runs (165 atoms): 98 to 439 s each on 16 vCPUs (AMD EPYC, Intel Xeon)."]}